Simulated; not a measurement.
{"formula": "AmBr2F", "space_group": "Cm", "property": "refractive index and optical absorption", "method": {"name": "r²SCAN+rVV10 by independent particles, moved to HSE06's gap, without excitons, local fields, phonons or spin–orbit coupling", "program": "dft", "known_error": "We have no test on magnets, and in our tests on 54 other crystals with direct gaps over 1.2 eV, it missed the refractive index measured below the gap by 3% on average."}, "notes": ["Spin–orbit coupling, which is left out, splits a partly filled f shell, and may change the gap and this spectrum markedly.", "The onsets share the error of HSE06's gap. We have no test on such magnets, and in our tests on four magnetic dioxides of actinides HSE06 missed the measured gap by 0.3 eV on average.", "The remaining notes are on the crystal's structure and ground state.", "Nearly all the compounds of Am from which the hull is built are copies of like elements' compounds, so a missing competing phase is likelier than usual.", "A partly filled 5f shell has several states in r²SCAN, and a calculation can end in one that is up to 0.1 eV per atom above the lowest, with another gap and another ranking of the magnetic orders. In our tests against measurement, r²SCAN bound trivalent americium too weakly, by about 0.8 eV for each Am atom, and tetravalent by 0.4. So it can make americium divalent where it really isn't.", "The ground state's moments on americium are the spins alone, without the orbital moments that spin–orbit coupling brings. In trivalent americium, the usual kind, the orbital moment cancels the spin, so americium may really have no moment.", "r²SCAN puts the filled 5f levels of americium too high and the empty ones too low, so the real gap may be much wider than r²SCAN's, as it was by 1.5 to 2 eV in our tests of three dioxides.", "With spin–orbit coupling a gap in r²SCAN+rVV10 is usually too narrow, so it needn't be nearer the real one than the gap without.", "r²SCAN+rVV10 can choose the wrong magnetic order, or give one to a crystal that really has none."], "values": {"refractive_index_at_long_wavelengths": 1.93, "electronic_permittivity": 3.73, "refractive_index_at_589_nm": 2.02, "refractive_index_at_589_nm_by_polarisation": {"along a": 1.97, "along b": 2.02, "perpendicular to the ab plane": 2.05}, "birefringence_at_long_wavelengths": 0.037, "birefringence_at_589_nm": 0.084, "abbe_number": null, "onset_of_direct_absorption_at_1_per_μm_eV": 2.55, "onset_above_band_gap_eV": 0.03, "onset_of_direct_absorption_at_10_per_μm_eV": 2.64, "direct_absorption_at_589_nm_per_μm": 0, "efficiency_of_an_ideal_solar_cell_0.5_μm_thick_by_direct_absorption_percent": 10.9}, "structure": {"cell": {"a": 7.143, "b": 4.074, "c": 7.334, "beta": 108.74}, "sites": [["Am", "2a", 0, 0, 0], ["Br", "2a", 0.2398, 0, 0.7216], ["Br", "2a", 0.4235, 0, 0.2785], ["F", "2a", 0.6642, 0, 0.9999]], "relaxed_in": "r²SCAN+rVV10", "starting_structure": "a guess, made by putting other elements into another crystal's structure, with its cell estimated from like compounds, by learned potentials and a fit to DFT's volumes"}, "ground_state": {"method": "r²SCAN+rVV10", "program": "dft", "energy_above_hull_meV_per_atom": 0, "magnetic_order": "antiferromagnetic"}, "notes_on_the_results": {"notes": ["Every transition is moved up by 1.99 eV, which makes the least direct gap 2.52 eV, as in HSE06. That is also its band gap.", "The transition across r²SCAN+rVV10's least direct gap is forbidden or nearly so: its Kane energy 2|p|²/m is under 0.01 eV. No transition at that point up to 3.0 eV higher has a mean Kane energy of 1 eV.", "The polarisations' onsets lie close together: their spread, from where one reaches 1 per μm to where all do, is 0.03 eV.", "Up to 10 eV, the mean ε₂, smoothed by 0.1 eV, has peaks of 1.3 at 2.7 eV, 0.92 at 4.3 eV, 0.42 at 4.9 eV and 4.1 at 8.6 eV.", "The mean index rises by 0.2763 from 656 to 486 nm, for an Abbe number of 3.7, which doesn't count, since the crystal absorbs at or near those wavelengths.", "Sunlight (AM1.5G) offers 5.9 mA/cm² above the band gap of 2.52 eV, of which a film 500 nm thick on a mirror, with no reflection at its front, absorbs 5.3. With only the radiative loss of a perfect absorber with that gap, a film's efficiency would be 10.9%. That is as uncertain as the absorption near the edge.", "The shift exceeds the gap that it corrects, so the strength of the absorption near the edge is uncertain. Where that absorption is strong, the index is uncertain too, even at long wavelengths. In a magnet one shift for all transitions is crude, and those within an ion's own shell, which colour many such crystals, are missing. Local fields would lower the index and the absorption most for light polarised perpendicular to its layers. In our tests on four layered semiconductors, that index less the one within the layers was 0.2 to 0.6 too high, so a large birefringence may be half the real one, and a small one many times too small or of the wrong sign. With Am, spin–orbit coupling could lower the edge by anything from almost nothing to about 1.2 eV, and no value from this spectrum is corrected for that. If p, d or f levels of Am form a band edge, spin–orbit coupling mixes them, which can brighten a weak or forbidden transition, though not one that parity forbids. r²SCAN+rVV10 misplaces the f levels of Am, so the transitions from or to them are unreliable.", "The remaining notes are on the crystal's structure and ground state.", "The crystal's structure is within 0.1 Å of space group R3m."]}, "run_times": {"this_property": ["HSE06 single point with band energies, 2 runs (16 atoms, 25 k-points, bands at 6 k-points, spin-polarised): 9.8 to 11 min each on 16 vCPUs (Intel Xeon).", "PBEsol+U single point, 2 runs (16 atoms, 10 k-points, spin-polarised): 27 to 36 s each on 4 vCPUs (Intel Xeon).", "PBEsol+U search for the lowest filling of the orbitals (16 atoms, 10 k-points, spin-polarised, light settings): 1.7 min on 4 vCPUs (Intel Xeon).", "r²SCAN+rVV10 single point with independent-particle optics, 2 runs (16 atoms, 120 k-points, spin-polarised): 1.9 min (1 k-point for the optics, 73 empty bands) and 38 min (122 empty bands, k·p interpolation between the k-points) on 16 vCPUs (Intel Xeon).", "Together these used 17 vCPU-hours."]}}